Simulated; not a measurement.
{"series": "Capture at the (+2/+1) level of Ga on an anion's site, in several hosts", "what_changes": "the host", "about": "These values are gathered from the members' own records, and the series may have further members that aren't given here. A pair of members is compared in the methods that have both. The methods disagree on it if two put it in opposite orders, each by more than any stated margin, and it's otherwise too close to tell if one is within that margin. Signs are counted likewise. A percentage is null where the mean size is within the margin. Agreement between methods doesn't show that they're right.", "quantities": [{"quantity": "the level above the valence band, in eV", "methods_and_checks": ["DFT, in supercells of 120 to 224 sites, with the screened hybrid HSE06, r²SCAN with 1/ε∞ of exact exchange (DD-r²SCAN), the middle-range hybrid HISS and plain r²SCAN. Each has its own band edges and its own curves, along the line between the two charges' minima. A small v is a vacancy. HSE06's levels passed their lab check, missing 55 measured ones, mostly in Si, Ge and GaN, by 0.13 eV on average (10% of the gap), while HISS's and r²SCAN's failed it. HSE06's differences within a host missed by 0.14 eV, nearly their own mean size, its only three in oxides were about 0.4 eV too shallow, and no gate oxide or silicon nitride was checked."], "members": [{"member": "Ga_P in zinc-blende InP", "note": "+2 is never the stable charge. Its own record has further notes. It's outside the gap in DD-r²SCAN and r²SCAN. The search for starts, in HSE06 or r²SCAN, met a state well under its own lowest Ga_P(+2), at this charge or another, in which the host had rearranged further or another defect had formed. That state wasn't taken as a start.", "HSE06": 0.05, "DD-r²SCAN": 0.0, "HISS": 0.16}, {"member": "Ga_N in wurtzite GaN", "note": "Its own record has further notes.", "HSE06": 1.21, "DD-r²SCAN": 1.32, "HISS": 1.48, "r²SCAN": 0.64}], "agreement": {"margin": 0.03, "all methods": {"on_each_member's_sign": {"agree": 1, "disagree": 0, "too_close_to_tell": 1}, "on_each_pair's_order": {"agree": 1, "disagree": 0}}, "DD-r²SCAN against HSE06": {"on_each_member's_sign": {"agree": 1, "disagree": 0, "too_close_to_tell": 1}, "on_each_pair's_order": {"agree": 1, "disagree": 0}, "mean_difference": 0.03, "mean_absolute_difference_as_percent_of_the_mean_size": 12.7, "mean_absolute_difference_in_changes_between_members_as_percent_of_their_mean_size": 13.8}, "HISS against HSE06": {"on_each_member's_sign": {"agree": 2, "disagree": 0}, "on_each_pair's_order": {"agree": 1, "disagree": 0}, "mean_difference": 0.19, "mean_absolute_difference_as_percent_of_the_mean_size": 30.2, "mean_absolute_difference_in_changes_between_members_as_percent_of_their_mean_size": 13.8}}}, {"quantity": "the mean of the two charges' relaxation energies, in eV", "methods_and_checks": ["DFT, in supercells of 120 to 224 sites, with the screened hybrid HSE06, r²SCAN with 1/ε∞ of exact exchange (DD-r²SCAN), the middle-range hybrid HISS and plain r²SCAN. Each has its own band edges and its own curves, along the line between the two charges' minima. A small v is a vacancy. These missed their lab check: 20 in HSE06, mostly in GaN, were too large by 0.17 eV on average (53% of their mean), as an offset and not a factor, though changes within a host were good to 28%."], "members": [{"member": "Ga_P in zinc-blende InP", "note": "+2 is never the stable charge. Its own record has further notes. HSE06's, DD-r²SCAN's and HISS's rest on an extended curve.", "HSE06": 0.48, "DD-r²SCAN": 0.4, "HISS": 0.59}, {"member": "Ga_N in wurtzite GaN", "note": "Its own record has further notes.", "HSE06": 0.71, "DD-r²SCAN": 0.71, "HISS": 0.82, "r²SCAN": 0.57}], "agreement": {"margin": 0.03, "all methods": {"on_each_member's_sign": {"agree": 2, "disagree": 0}, "on_each_pair's_order": {"agree": 1, "disagree": 0}}, "DD-r²SCAN against HSE06": {"on_each_member's_sign": {"agree": 2, "disagree": 0}, "on_each_pair's_order": {"agree": 1, "disagree": 0}, "mean_difference": -0.04, "mean_absolute_difference_as_percent_of_the_mean_size": 6.7, "mean_absolute_difference_in_changes_between_members_as_percent_of_their_mean_size": 34.8}, "HISS against HSE06": {"on_each_member's_sign": {"agree": 2, "disagree": 0}, "on_each_pair's_order": {"agree": 1, "disagree": 0}, "mean_absolute_difference_as_percent_of_the_mean_size": 18.5, "mean_absolute_difference_in_changes_between_members_as_percent_of_their_mean_size": 0.0}}}, {"quantity": "the classical barrier to capturing an electron, in eV, where the level is in the gap and the curves give one under 2.5", "methods_and_checks": ["DFT, in supercells of 120 to 224 sites, with the screened hybrid HSE06, r²SCAN with 1/ε∞ of exact exchange (DD-r²SCAN), the middle-range hybrid HISS and plain r²SCAN. Each has its own band edges and its own curves, along the line between the two charges' minima. A small v is a vacancy. These missed their lab check: half of 16 in HSE06 were 0.12 to 2.3 eV where the measured activation energy is under 0.09, so a high one doesn't show that the real capture is slow."], "members": [{"member": "Ga_P in zinc-blende InP", "note": "+2 is never the stable charge. Its own record has further notes. HSE06's rests on an extended curve."}, {"member": "Ga_N in wurtzite GaN", "note": "Its own record has further notes."}]}, {"quantity": "the classical barrier to capturing a hole, in eV, where the level is in the gap and the curves give one under 2.5", "methods_and_checks": ["DFT, in supercells of 120 to 224 sites, with the screened hybrid HSE06, r²SCAN with 1/ε∞ of exact exchange (DD-r²SCAN), the middle-range hybrid HISS and plain r²SCAN. Each has its own band edges and its own curves, along the line between the two charges' minima. A small v is a vacancy. These missed their lab check: half of 16 in HSE06 were 0.12 to 2.3 eV where the measured activation energy is under 0.09, so a high one doesn't show that the real capture is slow."], "members": [{"member": "Ga_P in zinc-blende InP", "note": "+2 is never the stable charge. Its own record has further notes.", "HSE06": 0.08, "HISS": 0.06}, {"member": "Ga_N in wurtzite GaN", "note": "Its own record has further notes. HSE06's, DD-r²SCAN's, HISS's and r²SCAN's rest on an extended curve.", "r²SCAN": 0.0}]}]}